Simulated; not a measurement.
{"formula": "Pt3Ga5Si", "space_group": "C2/c", "property": "plasma frequency and Fermi velocity", "method": {"name": "r²SCAN", "program": "The DFT code and BoltzTraP2 26.3.1", "known_error": "In our tests on 28 metals, its plasma frequencies missed the measured ones by 13% in the median and were mostly too high, most of all in the magnets Fe and FeSn, at 1.7 and 2.6 times the measured."}, "notes": ["The sums over the Fermi surface are at 300 K, without spin–orbit coupling. The plasma frequency is Drude's, unscreened. All electrons are taken to have one mean free path λ, which isn't calculated. Correlations that make electrons heavier are left out."], "caution": "Some of these results are doubtful; see the notes after them.", "structure": {"cell": {"a": 13.161, "b": 5.924, "c": 8.345, "beta": 108.77}, "sites": [["Pt", "4a", 0, 0, 0], ["Pt", "8f", 0.1583, 0.4839, 0.3293], ["Ga", "4e", 0, 0.7536, 0.25], ["Ga", "8f", 0.1679, 0.2509, 0.5893], ["Ga", "8f", 0.1702, 0.2445, 0.0803], ["Si", "4e", 0, 0.2348, 0.25]], "relaxed_in": "r²SCAN", "starting_structure": "a calculated one from the Alexandria database"}, "values": {"plasma_frequency_eV": 6.22, "rms_fermi_velocity_1e5_m_per_s": 8.58, "resistivity_times_mean_free_path_1e-16_ohm_m2": 11.7, "lowest_plasma_frequency_eV": 6.02, "highest_plasma_frequency_eV": 6.32, "resistivity_times_mean_free_path_along_best_axis_1e-16_ohm_m2": 11.0, "resistivity_times_mean_free_path_along_worst_axis_1e-16_ohm_m2": 13.0}, "ground_state": {"method": "r²SCAN", "program": "dft", "energy_above_hull_meV_per_atom": 1, "magnetic_order": "none"}, "notes_on_the_results": {"notes": ["The plasma frequency is 6.32 eV normal to the ab plane, 6.31 along b and 6.02 along a, with a root mean square of 6.22. On their own k-mesh, these sums have 0.34 states per eV and atom at the Fermi level.", "The resistivity times λ is 11.0 × 10⁻¹⁶ Ω m² along b, 11.3 at 9° from the normal to the ab plane and 13.0 at 9° from a, with a harmonic mean of 11.7.", "A check of the slopes at some points suggests that the interpolation makes the plasma frequency about 4% too low."]}, "run_times": {"this_property": ["r²SCAN single point with band energies, 28 runs (18 atoms, 180 k-points): from 26 s (bands at 72 k-points) to 2.5 min (bands at 904 k-points) on 16 vCPUs, summing to 32 min.", "BoltzTraP2, band interpolation and Boltzmann transport, 4 runs (18 atoms): from 6 s (8 bands, 72 irreducible k-points) to 19 s (9 bands, 1,513 irreducible k-points) on 4 vCPUs (AMD EPYC), summing to 45 s.", "BoltzTraP2, band interpolation and Boltzmann transport, 2 runs (18 atoms, 9 bands): 66 s (4,521 irreducible k-points) and 7.6 min (12,178 irreducible k-points) on 32 vCPUs.", "Together these used 13 vCPU-hours."]}}